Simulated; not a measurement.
{"formula": "MgGa2SiN4", "space_group": "I-42m", "property": "point defect", "of": {"defect": "V on Mg's site"}, "method": {"name": "r²SCAN supercell at one k-point, searched from several starting structures in PBEsol, relaxed in VASP, given its energies by single points in our DFT code, corrected for its size, and set against HSE06's band edges", "program": "VASP 6.6.1 for the supercells' structures, with our DFT code for their energies, our DFT code for the band edges and the permittivity, and pydefect 0.10.1 for the correction", "known_error": "Twenty-nine levels of Ti to Cu, nearly all in tetrahedral semiconductors, were 0.2 eV from measured ones on average, but both in gaps of over 3.5 eV were 0.8 too high; formation energies were 0.5 eV off for Schottky and Frenkel pairs, nearly all in halides, and a like calculation of neutral oxygen vacancies was 0.8 eV off. All those tests but the oxygen vacancies' had VASP's energies for the supercells, and not our DFT code's. The cells weren't relaxed again in our DFT code, which would usually change the energies only slightly. A capture's relaxation and emission peak are more sensitive to that."}, "notes": ["Charges from +3 to −3 were calculated, in a supercell of 80 atoms whose images lie 9.6 Å apart. There, at one mean-value k-point, away from Γ, VASP relaxed 35 defect structures with PBEsol, and then, with r²SCAN, the best at each charge that the defect held. A relaxation stops, often at its first step in the second functional, once it is predicted to gain under 4 meV more in the first or 8 meV in the second, and that gain is counted. One that runs out of steps may have up to 50 meV left. The size correction (after Kumagai and Oba) uses a static permittivity of 8.8 to 9.5 by axis.", "Where V has a partly filled d or f shell, its levels are less sure, since r²SCAN misplaces such a shell.", "The remaining notes are on the crystal's structure and ground state.", "The gap in r²SCAN is typically 20 to 30% too narrow, by our tests."], "caution": "Some of these results are doubtful; see the notes after them.", "values": {"host_band_gap_eV": 4.19, "stable_charges": [3, 2, 1, 0], "transition_levels": [{"charges": "+3/+2", "above_valence_band_eV": 0.4, "below_conduction_band_eV": 3.79}, {"charges": "+2/+1", "above_valence_band_eV": 1.5, "below_conduction_band_eV": 2.7}, {"charges": "+1/0", "above_valence_band_eV": 3.38, "below_conduction_band_eV": 0.82}], "formation_energy_with_fermi_level_at_valence_band_top_eV": {"+3": -3.33, "+2": -2.93, "+1": -1.43, "0": 1.94, "-1": 6.39}, "formation_energy_with_fermi_level_in_mid_gap_eV": 0.66, "growth_for_these_energies": {"favours_the_defect": "most", "chemical_potentials_from_elements_at_0_K_eV": {"V": -1.4, "Mg": -1.61}, "in_equilibrium_with": ["the phases into which the crystal would decompose, in its place", "elemental Ga", "solid GaN from the Materials Project", "solid MgSiN₂ from the Materials Project", "solid Si₃N₄ from the Materials Project", "solid VN from the Materials Project"]}, "unpaired_electrons": {"+3": 0, "+2": 1, "+1": 2, "0": 3}, "capture_of_a_carrier": {"charge_before": 2, "captures": "electron", "zero_phonon_line_eV": 2.7, "relaxation_energy_eV": 0.6, "mean_phonon_energy_meV": 83, "huang_rhys_factor": null, "classical_barrier_to_nonradiative_capture_eV": null, "emission_peak_if_radiative_eV": 2.1, "emission_width_at_300_K_eV": 0.55}}, "structure": {"cell": {"a": 4.538, "c": 8.505}, "sites": [["Mg", "2a", 0, 0, 0], ["Ga", "4d", 0, 0.5, 0.25], ["Si", "2b", 0, 0, 0.5], ["N", "8i", 0.2211, 0.2211, 0.3793]], "relaxed_in": "r²SCAN", "starting_structure": "a calculated one from the Alexandria database"}, "ground_state": {"method": "r²SCAN", "program": "our DFT code", "energy_above_hull_meV_per_atom": 29, "magnetic_order": "none"}, "notes_on_the_results": {"notes": ["Aligned by the mean electrostatic potential, HSE06's valence-band top lies 0.64 eV below r²SCAN's, and its conduction-band bottom 0.23 eV above r²SCAN's, whose gap is 3.32 eV with the supercell's settings. Unless it is said below, a deep level stays put while those edges move, so its depth changes by that edge's shift.", "The formation energies and levels are from single points in our DFT code with r²SCAN, at the same k-point, on the structures that VASP relaxed: the perfect cell's and the defect's at charges of +3, +2, +1, 0, −1 and −2. The elements' energies are our DFT code's too, as the chemical potentials are. The structures, the spins, the orbitals that decide which states count and the relaxation that follows a capture are VASP's. So are r²SCAN's own gap and band edges above. Any other structure's energy is VASP's, plus the two codes' difference at the nearest of those charges.", "No negative state was found to be stable in the gap (though the crossing (0/−1) lies only 0.25 eV inside the conduction band).", "At a charge of +3, it has 4 N at 1.86 Å, where Mg had 4 N at 2.06 Å. At a charge of +2, with one unpaired electron and 88% of the atoms' spin on one V, it has 4 N at 1.93 Å, where Mg had 4 N at 2.06 Å. At a charge of +1, with two unpaired electrons and 92% of the atoms' spin on one V, it has 4 N at 2.01 Å, where Mg had 4 N at 2.06 Å. At a charge of 0, with three unpaired electrons and 93% of the atoms' spin on one V, it has 4 N at 2.05 to 2.12 Å, where Mg had 4 N at 2.06 Å.", "These energies put the crystal 29 meV per atom above its competing phases of other formulas, which is within the functional's error, so it is taken as level with them, which narrows the chemical potentials' range or fixes them.", "At a charge of +2 the defect can capture an electron from the conduction-band bottom, which frees 2.70 eV. The atoms then move, by 1.0 amu^½ Å in mass-weighted distance, and give 0.60 eV to phonons, so the emission peaks at 2.10 eV. Of that relaxation, 0.18 eV is the correction for the cell's size, mostly for the ions' polarisation beyond it. The motion and its forces are only those within the cell. By the forces that set off that motion, the phonons' mean energy is 83 meV. That makes the band 0.53 eV wide at half its height in the cold, and 0.55 eV at 300 K. The classical barrier to capture and the Huang–Rhys factor are too sensitive to the small forces that were left on the initial structure to be given. Any error in HSE06's gap passes into these energies. Stiff modes rule the phonons' mean energy, so a Huang–Rhys factor made from it would be a lower bound. This isn't the light of a transition within V's own d or f shells, which wasn't calculated. In our tests in GaN, this method's emission peaks were 0.15 to 0.9 eV too low.", "With the Fermi level at the valence-band top, the formation energy is 11.72 eV at a charge of −2. By these runs that charge is never stable, and in a larger cell the defect may not keep it.", "N₂ is taken as no richer than at 1000 K and 1 bar, and all else is at 0 K. With the Fermi level less than 1.46 eV above the valence-band top its energy is below zero, so it would form until it had pushed the Fermi level back.", "The size correction reaches 1.9 eV, so the energy at a charge of +3 is less sure. The level (+3/+2) lies inside r²SCAN's own valence band, and would leave the gap if it moved with that edge to HSE06's. Only the nearest neighbours are listed, so longer bonds may be left out. HSE06 often makes so wide a gap too narrow, by a few tenths of an eV or, in the widest, by over 2 eV, so levels may lie further from one edge or both than is given, and one just inside the true gap may be missed. The edges' error also passes into the formation energies of charged states, and of those with a shallow or localised carrier."]}, "run_times": {"this_property": ["Our DFT code, r²SCAN single point, 8 runs: from 7 s (8 atoms, 5×5×5 k-mesh) to 57 s (80 atoms, 1 k-point, spin-polarised) on 4 vCPUs, summing to 4.2 min.", "Our DFT code, HSE06 single point with band energies (8 atoms, 75 k-points, bands at 3 k-points): 24 s on 16 vCPUs (AMD EPYC).", "Our DFT code, r²SCAN single point with band energies (8 atoms, 245 k-points, bands at 4 k-points): 8 s on 4 vCPUs (AMD EPYC).", "Our DFT code, r²SCAN DFPT Γ-point phonons, permittivity and Born charges with their ground state (8 atoms, 5×5×5 k-mesh, further k-points of its own for the field's response): 4 s on one H100 GPU.", "pydefect, finite-size charge corrections, 40 runs: 1 to 4 s each on 4 vCPUs, summing to 96 s.", "Its runs, timed or not, include those on the perfect crystal, and any on an element, but not those behind its hull of competing phases."]}}